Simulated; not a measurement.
{"step": "MoCp(CO)2(NO)* → Mo(cyclo[CCHCHCHCH])(CO)2(NO)* + H*", "covered_by": "O*, 20 in the cell, or 11.4 a nm²", "abbreviations": {"Cp": "cyclopentadienyl, C5H5"}, "face": "Mo(110)", "about": "Part of a network of reactions for the thermal atomic layer deposition of Mo on itself. The slab was cut from the crystal at rev-vdW-DF2's lattice (a = 3.149 Å), and is 6.7 Å thick, with its lowest 50% of atoms held. In rev-vdW-DF2's tests of this slab with Cl, CO and an adatom, a finer k-mesh than the energies' moved an energy of adsorption by up to 0.03 eV (1.5%), a wider cell (where the site was the same) by 0.02 eV (0.8%), and more held layers by 0.02 eV (0.9%), where the percentages are of those energies' mean size. ", "method": "Plane-wave PAW DFT in our DFT code. rev-vdW-DF2 made the structures and vibrations, from starts that learned potentials proposed, and r²SCAN+rVV10, optB88-vdW and RPBE are single points on those structures. optB88-vdW is close kin to rev-vdW-DF2, so their agreement shows little. RPBE has no dispersion, so it binds large fragments too weakly, to the slab and to each other. A star marks what is adsorbed. Energies are electronic, with no zero-point energy unless they say so. PET-MAD ran with D3 dispersion. The slab is Mo100, with its lowest 50 atoms held, in a cell of 1.75 nm² by 25 Å, with a dipole correction. Its k-mesh is 2×2 shifted for structures and 3×3 for energies, which are extrapolated from a Gaussian smearing of 0.2 eV. Each energy had a search for lower electronic states. rev-vdW-DF2's also tested for a magnet, and the other methods have spin only where it found one. In a bond or a structure the slab's atoms are marked (s) and the layer's (l), and z is from the slab's highest atom under the layer alone. Atoms count as bonded within 1.22 times the sum of their covalent radii plus 0.1 Å, and hollows of different stacking aren't told apart. Wavenumbers are with the slab held still, so by the reduced mass the stretch of a bond to one of its atoms is too low, by up to about half where that atom is much the lighter. The layer is held still too, so the stretch of a heavy atom's bond to one of its light atoms can be several times too low. The layer's copies are spectators, and whatever the equation names is added to them. Every structure has that same count, which stay whole on the slab but are arranged anew, and its energy is taken against the layer alone, as its own search arranged it, which needn't be the lowest way. What is added can squeeze the spectators into the rest of a small cell, which can cost more than on a wide face at this coverage. Only a metal atom that is added, bare or in a complex, may bond to spectators, and not if one of its ligands is their like. Any other bond to one counts as another species, and so as another step. Whether such a layer would form, or last at a process's temperature, isn't tested here. Each reactant and product is at its lowest found, in a cell of its own with the whole layer. But MoCp(CO)2(NO)* was sought by landing the free molecule, so a lower form may lie behind a barrier. A path may pass through such a form, and the values still count from the given one.", "the_layer_alone_in_rev-vdW-DF2": {"copies_by_their_bonds": {"O to 3 Mo": 16, "O to 4 Mo": 4}}, "search": "The learned potential PET-MAD began 18 scans and 40 guesses with the bonds half made, tried tops in 112 further arrangements of the spectators, and refined the lowest. DFT tried 1 of its lowest paths, and a lower one may exist. Moves between sites, of the spectators too, are taken to be faster than the step.", "known_errors": ["Against 15 barriers of small molecules on Ru, Rh, Ir and NiAl, derived from measurements (three are those of functionals that match molecular beams, one of them RPBE), the mean absolute error was 0.41 eV (46% of the mean size) in rev-vdW-DF2, 0.50 (55%) in r²SCAN+rVV10, 0.35 (39%) in optB88-vdW and 0.16 (18%) in RPBE. On average rev-vdW-DF2 put the 7 from the gas 0.56 eV (77%) too low, the 5 splittings on the surface 0.29 eV (31%) too low and the 3 recombinations 0.28 eV (22%) too high. In rev-vdW-DF2, 29 differences between them of over 0.2 eV (0.87 on average) were 58% off, and 86% had the right sign. So rev-vdW-DF2 missed our pass mark (0.2 eV and 25%, with differences under 50% off and 85% right in sign). RPBE met it. Trends between faces are barely tested. No measured case had a halogen, a precursor or a large ligand, or was on Mo or a silicide.", "In all 26 whole reactions that were checked against tabulated enthalpies (of metal halides, carbonyls and RuO₄), all four methods put the way from the gaseous precursor to the film too far uphill, by a mean 1.6 to 1.9 eV a molecule (47% to 57% of the mean size). Their spread doesn't show this error, and how it's shared among the steps is unknown.", "That check is of clean faces. Among spectators only two values were checked, water's binding among O on Ru and CO's barrier to burning among O on Rh (with 0.44 of a layer, against the measured 0.5), and the mean absolute error was 0.18 eV (20% of the mean size) in rev-vdW-DF2, 0.33 (37%) in r²SCAN+rVV10, 0.18 (21%) in optB88-vdW and 0.27 (30%) in RPBE. These are too few for a pass.", "A lower arrangement may exist. A fragment that is no step's reactant has seldom had such a start.", "Of 161 random states and tops on covered faces, a search twice as long from another seed found one lower by over 0.1 eV for 29 (18%), by 1.12 eV at most, and only a higher one for 25. It found one for 1 of the 2 that had none.", "In 14 random cases with no spin in the narrower cells, VASP's r²SCAN+rVV10 gave the saddles' heights over their two ends within 0.008 eV of this program's on average (1.0% of their mean size), and 0.04 eV at worst."], "outcome": "The top is a saddle that was converged on DFT's forces, with a negative curvature along its mode. DFT relaxations from its two sides gave the structures before and after it. Those could stop at 0.05 eV/Å, so either may be a shelf and no true minimum.", "top_above_the_reactants_eV": {"covered": {"rev-vdW-DF2": 1.37, "r²SCAN+rVV10": 1.47, "optB88-vdW": 1.4}, "clean": {"rev-vdW-DF2": 2.0, "r²SCAN+rVV10": 2.06, "optB88-vdW": 2.04, "RPBE": 2.31}}, "top_above_the_free_molecule_eV": {"covered": {"rev-vdW-DF2": -1.65, "r²SCAN+rVV10": -2.11, "optB88-vdW": -1.6, "RPBE": 1.19, "range": "3.30 eV, 202% of their mean size (0.51 eV without RPBE)", "signs": "differ, but only by RPBE's"}, "clean": {"rev-vdW-DF2": -4.14, "r²SCAN+rVV10": -4.71, "optB88-vdW": -3.92, "RPBE": -1.19}}, "rise_of_the_top_from_the_clean_face_eV": {"rev-vdW-DF2": 2.49, "r²SCAN+rVV10": 2.6, "optB88-vdW": 2.32, "RPBE": 2.39, "range": "0.28 eV, 11% of their mean size (0.28 eV without RPBE)", "signs": "agree"}, "entrance": "PET-MAD pressed the molecule through the layer onto the slab and lifted it off in several ways, and DFT relaxed only the highest point of the lowest one or two, with the height of its centre held and springs that keep its bonds from stretching far, which can raise it. A point whose layer then moved by over 0.8 Å is passed over, so the easiest way in may be lower. It lay 3.3 Å from the slab, and at -0.59 eV against the free molecule in rev-vdW-DF2. So no clear barrier over the gas was seen, but the potential may hide one further in.", "rates": {"about": "By transition-state theory, at kT/h over the highest in free energy of the top and the two sides, with no tunnelling, diffusion or count of equivalent paths. Where two fragments meet, a constant is per site, and is to be multiplied by both coverages. The adsorbate's atoms vibrate harmonically on a rigid slab, with imaginary modes and those under 50 cm⁻¹ raised to that, which understates the entropy of what is loosely bound. They leave out the layer's own vibrations and the entropy of its arrangements. The products apart have no energy here, so no rise to them is counted.", "°C": [200, 300, 400], "forward": {"rev-vdW-DF2_zero_point_change_to_the_top_eV": -0.15, "rev-vdW-DF2_prefactor_over_the_top_at_300_°C_per_s": "1.1e+13", "log10_rate_constant_per_s": {"rev-vdW-DF2": [-0.1, 2.2, 3.9], "r²SCAN+rVV10": [-1.1, 1.4, 3.2], "optB88-vdW": [-0.4, 2.0, 3.7], "RPBE": [0.9, 3.1, 4.6], "range": [2.0, 1.7, 1.4], "range_without_RPBE": [1.0, 0.8, 0.7]}}, "from_the_gas": {"about": "Of an ideal gas that is trapped at every collision, and then either leaves or takes this step, on 15 sites a nm². It assumes a free way to where the path begins, which may be a ready hole in the layer, so the real chance may be orders of magnitude lower.", "collisions_per_site_and_s_at_10_Pa": [5100.0, 4700.0, 4300.0], "log10_chance_per_collision_if_the_way_in_is_free": {"rev-vdW-DF2": [0.0, 0.0, 0.0], "r²SCAN+rVV10": [0.0, 0.0, 0.0], "optB88-vdW": [0.0, 0.0, 0.0], "RPBE": [-19.2, -17.1, -15.6], "range": [19.2, 17.1, 15.6], "range_without_RPBE": [0.0, 0.0, 0.0]}}}, "in_rev-vdW-DF2": {"apart": {"MoCp(CO)2(NO)*": "Mo to 3 Mo; C to 2 Mo; O to 1 Mo; N to 2 Mo; O to 2 Mo", "H*": "H to 3 Mo"}, "along_the_path": {"before": {"eV_against_the_top_on_the_structures_mesh": -0.44, "parting_C2–H3_Å": 1.08, "bonded": "Mo to 3 Mo; N to 2 Mo; O to 2 Mo"}, "top": {"eV_against_the_top_on_the_structures_mesh": 0.0, "parting_C2–H3_Å": 1.43, "bonded": "Mo to 3 Mo; C to 1 Mo; H to 1 Mo; N to 2 Mo; O to 2 Mo"}, "after": {"eV_against_the_top_on_the_structures_mesh": -0.75, "parting_C2–H3_Å": 2.33, "bonded": "Mo to 3 Mo; C to 1 Mo; H to 3 Mo; N to 2 Mo; O to 2 Mo"}}, "at_the_top": {"bonds_to_the_slab_Å": {"Mo1–Mo(s)": [3.01, 3.02, 3.08], "C2–Mo(s)": [2.22], "H3–Mo(s)": [1.88], "N16–Mo(s)": [2.0, 2.04], "O17–Mo(s)": [2.11, 2.13]}, "own_bonds_Å": {"Mo1–C2": 2.21, "Mo1–C4": 2.36, "C2–C4": 1.46, "Mo1–C6": 2.41, "C4–C6": 1.42, "Mo1–C8": 2.37, "C6–C8": 1.42, "Mo1–C10": 2.28, "C2–C10": 1.45, "C8–C10": 1.43, "Mo1–C12": 2.02, "C12–O13": 1.15, "Mo1–C14": 2.01, "C14–O15": 1.15, "Mo1–N16": 2.11, "N16–O17": 1.41}, "bader_charge_e": -1.06, "bader_charges_e": {"Mo1": 1.23, "C2": -0.4, "C4": -0.12, "C6": -0.09, "C8": -0.1, "C10": -0.12, "C12": 0.86, "O13": -1.08, "C14": 0.9, "O15": -1.07, "N16": -0.73, "O17": -0.66}, "work_function_eV": {"the_layer_alone": 6.07, "with_it": 5.19}, "wavenumbers_cm-1": "1025i 30 65 71 88 100 108 132 145 157 231 323 346 388 391 407 409 417 422 454 460 470 522 579 606 617 641 801 803 826 828 864 870 874 925 1000 1040 1057 1103 1169 1274 1320 1383 1399 1411 1979 2017 3132 3135 3142 3150", "to_the_nearest_spectators_Å": ["H5–O(l) 2.27", "H3–O(l) 2.43", "O17–O(l) 2.60"]}}, "doubts": ["Some of these results are doubtful; see the notes after them."], "notes_on_the_results": {"doubts": ["In rev-vdW-DF2 2 of 4 starts of MoCp(CO)2(NO)* on the clean face didn't stay as they were. The lowest of those became MoCpN(CO)2* + O*, 3.82 eV below the given state, which may be short-lived.", "On PET-MAD 39 of 112 starts of MoCp(CO)2(NO)* on the clean face broke up, so it may split as it lands. Its state is only the lowest that stayed whole."]}, "run_times": ["a search for a fragment's layers with the learned potential PET-MAD (137 atoms): 3,365 s on 16 vCPUs (AMD EPYC).", "anneals by molecular dynamics, and relaxations with a learned potential, and not DFT (120 atoms): 127 s on one shared H100.", "relaxations with a learned potential, and not DFT (120 atoms): 2 s on one shared H100.", "rev-vdW-DF2 relaxation of a slab in our DFT code, 5 runs (120 atoms): 97 to 259 s each on 16 vCPUs (AMD EPYC).", "rev-vdW-DF2 single point on a slab in our DFT code, with a search for lower electronic states, 3 runs (120 atoms): 42 to 709 s each on 16 vCPUs (AMD EPYC).", "a search for a fragment's poses with the learned potential PET-MAD (117 atoms): 1,291 s on 16 vCPUs (AMD EPYC).", "a search for a step's saddles with the learned potential PET-MAD, 2 runs (117 to 137 atoms): 1,896 to 2,577 s each on 16 vCPUs (AMD EPYC).", "a search for a fragment's poses among spectators with the learned potential PET-MAD (137 atoms): 1,540 s on 16 vCPUs (Intel Xeon).", "rev-vdW-DF2 search for a saddle and its ends in our DFT code, with the learned potential PET-MAD choosing the steps (137 atoms): 2,190 s on 16 vCPUs (AMD EPYC).", "r²SCAN+rVV10 single point on a slab in our DFT code, with a search for lower electronic states, 2 runs (120 to 137 atoms): 326 to 778 s each on 16 vCPUs (AMD EPYC, Intel Xeon).", "optB88-vdW single point on a slab in our DFT code, with a search for lower electronic states, 2 runs (120 to 137 atoms): 104 to 167 s each on 16 vCPUs (AMD EPYC).", "RPBE single point on a slab in our DFT code, with a search for lower electronic states, 2 runs (120 to 137 atoms): 97 to 114 s each on 16 vCPUs (AMD EPYC).", "a run of our DFT code that needed more memory (137 atoms): 577 s on 16 vCPUs (AMD EPYC).", "rev-vdW-DF2 single point on a slab in our DFT code, with a search for lower electronic states (137 atoms): 333 s on 32 vCPUs (AMD EPYC).", "rev-vdW-DF2 force constants of an adsorbate by finite differences in our DFT code, 3 runs (137 atoms): 1,294 to 4,572 s each on 16 vCPUs (AMD EPYC, Intel Xeon)."]}